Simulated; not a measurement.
{"formula": "LaAg12", "space_group": "I4/mmm", "property": "optical response and colour of a metal", "method": {"name": "r²SCAN", "program": "dft", "known_error": "In our tests on 21 metals, its reflectance near 633 nm missed the measured one by 4 percentage points in the median, but by 19 to 28 in copper, TiN and AuAl₂, and in an earlier test by 38 in VN."}, "notes": ["The spectrum is that of independent particles, without local fields or spin–orbit coupling. The free electrons' damping isn't calculated, but taken as 0.1 eV. The transitions between bands are smeared by 0.1 eV, and their lifetimes, which would smooth peaks and dips, are left out.", "A reflectance is a flat surface's at normal incidence, and the colour is that of its mirror reflection in daylight. They and ε are means over polarisations. The film is free-standing and has that mean ε, and the sunlight is AM1.5G. The sphere is far smaller than the wavelength, and a value for a range is a mean over photon energy.", "r²SCAN puts the filled d bands of Ag too high, so any transitions from them begin too low, in a true metal by some tenths of an eV. r²SCAN misplaces the f levels of La, so the transitions from or to them are unreliable.", "The lowest plasmon is taken as the first energy at which ε₁ rises through zero with an ε₂ under 2, or under 5 if that zero is sharp. The strongest peak of energy loss can lie far higher."], "structure": {"cell": {"a": 9.541, "c": 5.489}, "sites": [["La", "2a", 0, 0, 0], ["Ag", "8f", 0.25, 0.25, 0.25], ["Ag", "8i", 0.353, 0, 0], ["Ag", "8j", 0.2817, 0.5, 0]], "relaxed_in": "r²SCAN", "starting_structure": "a calculated one from the Alexandria database"}, "values": {"unscreened_plasma_energy_of_free_electrons_eV": 4.32, "least_unscreened_plasma_energy_over_polarisations_eV": 3.48, "polarisation_of_plasmon_and_onset": "across c", "lowest_plasmon_eV": 7.7, "interband_onset_eV": null, "reflectance_percent": {"450 nm": 71, "550 nm": 77, "633 nm": 78, "650 nm": 79}, "permittivity_at_633_nm": {"ε1": -16, "ε2": 11}, "interband_ε2": {"0.5 eV": 133, "0.75 eV": 96, "1 eV": 55, "1.25 eV": 30, "1.5 eV": 18, "2 eV": 11, "3 eV": 3.4, "5 eV": 4.4}, "plasmonic_quality_−ε1/ε2_at_633_nm": 1.4, "colour_CIELAB": {"L*": 90, "a*": -1, "b*": 5, "C*": 5}, "sunlight_absorbed_by_an_opaque_piece_percent": 23, "daylight_through_a_10_nm_film_percent": 36, "width_of_hyperbolic_range_eV": 0.0, "absorption_of_a_small_sphere_in_water_um2_per_um3": {"400 to 700 nm": 34, "700 to 1350 nm": 2.6}, "mean_interband_ε2_from_800_to_2500_nm": 61}, "ground_state": {"method": "r²SCAN", "program": "dft", "energy_above_hull_meV_per_atom": 24, "magnetic_order": "none"}, "notes_on_the_results": {"notes": ["The free electrons' plasma energy is 4.32 eV (4.7 across c and 3.5 along c). The plasmon is given for light polarised across c, where the crystal conducts best. That polarisation's ε₁ first rises through zero at 3.51 eV, but with an ε₂ of 4.0 that is too damped to count as a plasmon. With such a loss a zero counts only if its width is under a fifth of its energy, and this one's width is 2.87 eV. The lowest zero that is sharp, or has little loss, is the plasmon at 7.70 eV. By axis, the lowest plasmons are: 7.70 eV (a zero at 3.51 eV is too damped) across c and 7.89 eV (a zero at 0.41 eV is too damped) along c.", "Up to 8 eV, the mean ε₂ of the transitions between bands has a local peak of 6.2 at 4.4 eV. For light polarised across c, the ε₂ of the transitions between bands is already over 1 at 0.3 eV, the lowest energy that is looked at, so no onset is given. A clear window, in which it stays under 1 just above the plasmon, is looked for only where the plasmon lies under 5 eV.", "At 633 nm, depending on the polarisation, it reflects 81% across c and 73% along c, a contrast of 9 points by the unrounded values.", "Between 0.5 and 5 eV, a small sphere of it in water absorbs with its most prominent peak at 3.06 eV, where its cross-section for each volume is 96 μm² per μm³ and ε is −3.2 + 3.0i for the polarisation that absorbs most. The sphere's plasmon needs ε₁ near −3.5 and a small ε₂.", "From 3.51 eV to 4.08 eV, ε₁ is negative for one polarisation and positive for another, and that is the widest of several such stretches. But to count as hyperbolic it has to be larger in size than ε₂ in both, and no such range is 0.05 eV wide. Within that stretch it comes nearest at 3.76 eV, where ε is 0.36 + 5.0i across c and −1.9 + 5.9i along c."]}, "run_times": {"this_property": ["r²SCAN single point with independent-particle optics (13 atoms, 256 k-points, 128-point k-mesh for the optics, 206 bands, k·p interpolation between the k-points): 2.6 min on 4 vCPUs (Intel Xeon)."]}}